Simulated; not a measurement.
{"material": "amorphous SiO₂/largely crystalline HfO₂ with an oxide layer of 75% Ta and 25% P", "family": "dipole layers between amorphous silica and largely crystalline hafnia", "design": {"dopant": "Ta", "codopant": "P", "share": 25}, "added_cations_1e14_per_cm2": {"P": 1.81, "Ta": 5.44}, "method": "Learned potentials made this structure. NEP89 quenched the two films, and PET-MAD relaxed them, and then, with every mass set to 25 u, melted the middle of the stack at 5000 K, held it at 3200 K for 4.5 ps, cooled it to 1400 K in 9 ps and then to 100 K, and relaxed it. r²SCAN at 500 eV (PAW, Γ point, dipole correction) then relaxed it for up to 12 steps, towards 0.12 eV/Å. Atoms tagged 0 stayed where the potentials put them, and those tagged 2 moved as one body. The undoped stacks' and crystalline oxides' values were calculated beforehand in the DFT code, with the same PAW files. A threshold shift is the vacuum step of a blank, which is the same stack with a layer of HfO₂, less this stack's. In trials with P alone, no chain of bonds joined the silica to the hafnia in 3 of 16 cells. The shift of such a cell is that of two separate faces with the oxide between them, and not of a bonded gate stack.", "check_against_measurements": "This method missed its check: for six elements, differences between mean shifts were 0.32 V off, where 0.25 was allowed and predicting no change gives 0.44. That supports a large change's direction, and not its size. The other quantities are unchecked.", "limits": "There is no silicon channel, gate metal or fixed charge, and the layer was put at the interface by hand. The potentials have no explicit long-range electrostatics. PET-MAD's energies favour large dipoles more than r²SCAN's do, so it probably exaggerates differences between layers. The slab's free faces can set its gap. The melt's height is fixed by an assumed volume for each oxide, which the added thickness mostly repeats.", "note": "This is one small glass. Its step scatters from glass to glass by 0.6 to 1.2 V, depending on the layer, so only the mean of many is a prediction. A state's shares are as the DFT code divides it among the atoms, and another division would give other shares.", "zero_of_the_shifts": "The blank only adds HfO₂ to HfO₂, which should shift nothing, yet its vacuum step lies 0.26 ± 0.05 V from that of the stack with no layer, for an unknown cause. So the zero of these shifts is unsure by about that much, and those from the blank were mostly more negative than the measured ones. This layer's mean shift is negative from the blank and positive from the stack with no layer, so the calculation doesn't show which way it moves a threshold.", "threshold_shift_of_all_cells_V": {"mean": -0.209, "standard_error": 0.077, "cells": 125, "mean_from_the_stack_with_no_layer": 0.042}, "r2SCAN": {"vacuum_step_hafnia_less_silica_eV": -1.653, "slab_gap_eV": 3.92, "highest_filled_state_shares": {"O": 0.95, "Si": 0.0, "Hf": 0.02, "Ta": 0.02, "P": 0.0}, "lowest_empty_state_shares": {"O": 0.34, "Si": 0.0, "Hf": 0.03, "Ta": 0.62, "P": 0.0}, "threshold_shift_V": 0.035, "largest_force_left_eV_per_angstrom": 0.071, "dopants": {"P": {"effective_coordination_number": 3.96, "oxygen_bond_angstrom": 1.54, "share_of_its_oxygens_on_Si": 0.12, "share_of_its_oxygens_on_Hf": 0.12}, "Ta": {"effective_coordination_number": 4.55, "oxygen_bond_angstrom": 1.917, "share_of_its_oxygens_on_Si": 0.2, "share_of_its_oxygens_on_Hf": 0.36}}, "Si_O_Si_bridges": 45, "oxygens_on_one_Si": 6, "O_O_bonds": 0}, "structure_from_the_learned_potentials": {"cell_angstrom": [10.5, 10.5, 30.0], "elements": "O O O O Si O Si O O O O O Si O O Si Si Si O Si Si O O O Si O Si O O Si O O O Si O O O O O Si Si O O Si O O O O O Si Si O O O O O O Si Si O Si O O O Si Si O O Si O O Si O O Hf Hf O O O O O O O O O Hf Hf O Hf O Hf Hf Hf Hf O O Hf O Hf O O O O O O O O Hf Hf O Hf Hf Hf O O O Hf O O O O O O Hf O Hf O O O O O O Hf Hf O O O Hf O O O O Hf Hf Ta O O O O O O O Ta O Ta O P Ta Ta O O O O O O P O O O O O Ta", "tags": "1011000011011110101110010000111011011111000100010111010000001110010100101121121211222112121112222122121112122222112222212112111112122121111222121111111111111111111111111111", "positions_angstrom": [[3.882, 8.424, 9.994], [8.443, 6.073, 7.826], [8.856, 5.037, 14.271], [5.104, 10.205, 11.59], [9.724, 2.888, 8.308], [2.887, 0.908, 8.012], [4.263, 3.494, 6.98], [10.034, 6.24, 5.817], [0.68, 9.336, 10.199], [2.639, 9.271, 12.027], [4.219, 4.968, 6.313], [10.306, 6.648, 9.943], [3.818, 1.621, 9.134], [5.128, 6.011, 10.444], [6.769, 3.76, 10.373], [7.697, 0.242, 5.838], [1.046, 9.153, 11.799], [8.454, 5.959, 6.193], [7.176, 1.372, 11.356], [6.615, 5.343, 10.818], [8.558, 4.451, 15.756], [3.634, 6.554, 8.175], [2.22, 6.694, 6.011], [0.506, 10.182, 12.939], [1.938, 1.7, 6.926], [7.77, 4.581, 5.603], [6.352, 8.117, 6.097], [4.83, 7.526, 5.953], [7.863, 6.034, 10.076], [6.129, 0.439, 10.59], [8.749, 3.316, 12.073], [3.028, 2.708, 6.224], [8.92, 8.762, 8.891], [9.183, 5.755, 9.198], [8.655, 2.882, 7.12], [8.955, 2.191, 9.603], [2.107, 7.005, 15.814], [7.291, 5.461, 12.333], [3.149, 0.743, 10.378], [7.947, 2.685, 10.816], [7.491, 9.409, 8.481], [9.236, 10.458, 5.394], [0.541, 7.594, 7.911], [1.436, 0.216, 14.189], [6.641, 9.567, 5.365], [3.904, 3.24, 8.572], [10.012, 4.357, 8.942], [6.865, 9.714, 9.892], [6.643, 8.289, 7.68], [3.742, 6.782, 9.822], [8.807, 4.835, 12.67], [0.546, 1.174, 15.117], [7.672, 0.173, 7.472], [4.664, 3.233, 13.924], [0.144, 10.117, 7.679], [0.609, 8.67, 5.51], [5.844, 3.1, 6.809], [0.024, 8.908, 8.759], [0.727, 7.261, 6.311], [7.322, 1.73, 5.285], [0.744, 6.366, 11.227], [0.03, 6.673, 18.775], [2.335, 6.262, 10.635], [1.306, 0.767, 5.754], [0.179, 10.134, 6.048], [3.687, 9.775, 10.943], [0.671, 2.4, 7.727], [10.303, 5.3, 12.074], [3.73, 6.478, 6.577], [7.495, 7.1, 5.551], [5.385, 1.258, 9.377], [7.357, 3.101, 6.192], [5.136, 1.86, 16.621], [2.276, 1.82, 20.892], [7.392, 7.067, 24.286], [1.07, 3.551, 20.593], [2.322, 8.71, 20.756], [8.54, 1.818, 24.714], [2.476, 3.524, 19.038], [8.866, 3.569, 22.901], [9.922, 3.64, 19.315], [10.271, 8.593, 20.989], [3.29, 5.314, 24.712], [0.892, 3.565, 22.709], [0.853, 8.817, 24.667], [1.286, 0.001, 20.623], [9.273, 1.684, 19.212], [8.542, 8.816, 24.715], [6.411, 3.676, 20.617], [6.141, 3.57, 22.702], [3.713, 8.669, 19.183], [3.698, 1.857, 19.458], [1.205, 6.975, 20.582], [7.393, 3.568, 24.288], [3.296, 8.821, 24.711], [6.1, 8.819, 24.656], [4.732, 8.82, 23.181], [2.644, 2.609, 15.943], [9.984, 8.818, 23.192], [3.295, 1.818, 24.71], [3.503, 8.81, 17.042], [3.612, 3.568, 22.894], [7.504, 1.132, 15.505], [7.052, 4.691, 18.717], [2.667, 6.941, 19.031], [3.616, 7.068, 22.901], [6.947, 4.364, 16.002], [4.732, 1.82, 23.181], [7.395, 0.066, 24.288], [0.851, 1.819, 24.669], [9.983, 1.819, 23.193], [2.145, 3.566, 24.291], [6.446, 0.187, 20.602], [10.289, 1.781, 21.047], [8.865, 7.071, 22.896], [6.095, 5.318, 24.658], [2.145, 7.068, 24.292], [6.142, 7.066, 22.7], [0.894, 7.07, 22.708], [7.607, 5.335, 20.98], [3.615, 0.07, 22.894], [2.276, 5.241, 20.86], [4.97, 3.45, 19.254], [2.15, 0.067, 24.293], [2.787, 0.03, 19.139], [6.448, 7.111, 20.587], [4.984, 1.722, 21.093], [9.472, 3.153, 15.818], [7.563, 1.989, 20.584], [0.848, 5.322, 24.66], [5.002, 5.384, 21.002], [8.538, 5.32, 24.711], [4.729, 5.317, 23.183], [3.725, 5.182, 19.329], [6.099, 1.82, 24.655], [5.026, 8.862, 20.816], [10.258, 5.427, 21.048], [8.945, 5.389, 19.378], [7.803, 0.054, 18.939], [8.868, 0.068, 22.902], [0.894, 0.067, 22.712], [6.143, 0.067, 22.702], [8.971, 8.896, 19.398], [9.979, 5.321, 23.187], [4.097, 1.91, 14.865], [7.642, 9.372, 14.304], [2.781, 0.989, 13.768], [6.421, 9.719, 16.368], [5.446, 0.333, 14.263], [8.856, 8.891, 17.296], [0.654, 7.65, 12.203], [7.541, 8.939, 20.867], [6.156, 5.544, 17.28], [1.982, 9.424, 15.104], [0.777, 2.696, 16.304], [5.344, 0.478, 18.865], [6.706, 10.434, 14.972], [0.405, 6.485, 16.813], [8.194, 8.179, 15.806], [9.801, 7.304, 15.385], [9.05, 5.485, 16.995], [0.997, 4.741, 16.616], [4.407, 5.138, 17.277], [5.283, 6.96, 18.896], [7.821, 2.333, 17.875], [2.21, 8.481, 16.311], [6.786, 7.051, 16.224], [7.939, 7.163, 19.149], [0.438, 1.896, 17.874], [10.345, 10.425, 19.253], [1.005, 8.474, 17.272], [6.614, 1.055, 17.389]]}, "structure_after_r2SCAN": {"cell_angstrom": [10.5, 10.5, 30.0], "elements": "O O O O Si O Si O O O O O Si O O Si Si Si O Si Si O O O Si O Si O O Si O O O Si O O O O O Si Si O O Si O O O O O Si Si O O O O O O Si Si O Si O O O Si Si O O Si O O Si O O Hf Hf O O O O O O O O O Hf Hf O Hf O Hf Hf Hf Hf O O Hf O Hf O O O O O O O O Hf Hf O Hf Hf Hf O O O Hf O O O O O O Hf O Hf O O O O O O Hf Hf O O O Hf O O O O Hf Hf Ta O O O O O O O Ta O Ta O P Ta Ta O O O O O O P O O O O O Ta", "tags": "1011000011011110101110010000111011011111000100010111010000001110010100101121121211222112121112222122121112122222112222212112111112122121111222121111111111111111111111111111", "positions_angstrom": [[3.817, 8.439, 9.997], [8.443, 6.073, 7.826], [8.826, 5.01, 14.207], [5.082, 10.185, 11.564], [9.724, 2.888, 8.308], [2.887, 0.908, 8.012], [4.263, 3.494, 6.98], [10.034, 6.24, 5.817], [0.706, 9.345, 10.171], [2.601, 9.338, 12.048], [4.219, 4.968, 6.313], [10.288, 6.671, 9.94], [3.816, 1.626, 9.127], [5.107, 6.03, 10.432], [6.723, 3.759, 10.344], [7.697, 0.242, 5.838], [1.017, 9.188, 11.776], [8.454, 5.959, 6.193], [7.138, 1.382, 11.346], [6.582, 5.342, 10.791], [8.349, 4.51, 15.668], [3.634, 6.554, 8.175], [2.22, 6.694, 6.011], [0.387, 10.266, 12.817], [1.938, 1.7, 6.926], [7.77, 4.581, 5.603], [6.352, 8.117, 6.097], [4.83, 7.526, 5.953], [7.862, 6.003, 10.073], [6.112, 0.426, 10.576], [8.73, 3.334, 12.01], [3.028, 2.708, 6.224], [8.92, 8.764, 8.898], [9.186, 5.754, 9.194], [8.655, 2.882, 7.12], [8.926, 2.189, 9.583], [1.798, 7.174, 15.534], [7.246, 5.46, 12.308], [3.14, 0.786, 10.387], [7.906, 2.687, 10.778], [7.491, 9.409, 8.481], [9.236, 10.458, 5.394], [0.541, 7.594, 7.911], [1.245, 0.409, 14.058], [6.641, 9.567, 5.365], [3.904, 3.24, 8.572], [10.012, 4.357, 8.942], [6.866, 9.707, 9.894], [6.643, 8.289, 7.68], [3.714, 6.796, 9.819], [8.777, 4.847, 12.609], [0.319, 1.388, 14.927], [7.672, 0.173, 7.472], [4.451, 3.439, 13.796], [0.144, 10.117, 7.679], [0.609, 8.67, 5.51], [5.844, 3.1, 6.809], [0.024, 8.908, 8.759], [0.727, 7.261, 6.311], [7.322, 1.73, 5.285], [0.729, 6.392, 11.222], [-0.262, 6.826, 18.599], [2.313, 6.27, 10.633], [1.306, 0.767, 5.754], [0.179, 10.134, 6.048], [3.648, 9.799, 10.938], [0.671, 2.4, 7.727], [10.279, 5.327, 12.058], [3.73, 6.478, 6.577], [7.495, 7.1, 5.551], [5.376, 1.233, 9.352], [7.357, 3.101, 6.192], [4.861, 1.916, 16.483], [2.021, 1.849, 20.674], [7.149, 7.08, 24.074], [0.821, 3.576, 20.374], [2.082, 8.734, 20.556], [8.297, 1.831, 24.501], [2.226, 3.556, 18.819], [8.623, 3.582, 22.688], [9.655, 3.675, 19.106], [10.034, 8.631, 20.792], [3.046, 5.327, 24.499], [0.649, 3.578, 22.496], [0.61, 8.83, 24.454], [1.033, 0.02, 20.408], [9.035, 1.711, 19.001], [8.298, 8.829, 24.502], [6.184, 3.7, 20.402], [5.898, 3.583, 22.489], [3.47, 8.685, 18.994], [3.446, 1.866, 19.249], [0.966, 7.005, 20.378], [7.149, 3.581, 24.075], [3.052, 8.834, 24.498], [5.856, 8.832, 24.443], [4.488, 8.833, 22.968], [2.442, 2.762, 15.809], [9.74, 8.831, 22.979], [3.052, 1.831, 24.498], [3.288, 8.83, 16.857], [3.368, 3.581, 22.681], [7.294, 1.256, 15.364], [6.781, 4.763, 18.528], [2.416, 6.955, 18.823], [3.373, 7.081, 22.688], [6.735, 4.458, 15.827], [4.488, 1.833, 22.968], [7.152, 0.08, 24.075], [0.608, 1.832, 24.456], [9.74, 1.832, 22.98], [1.902, 3.579, 24.078], [6.21, 0.204, 20.404], [10.04, 1.802, 20.825], [8.621, 7.084, 22.683], [5.852, 5.332, 24.446], [1.902, 7.081, 24.079], [5.899, 7.079, 22.487], [0.651, 7.084, 22.495], [7.378, 5.35, 20.784], [3.372, 0.084, 22.682], [2.033, 5.256, 20.653], [4.717, 3.462, 19.071], [1.907, 0.08, 24.08], [2.532, 0.046, 18.937], [6.2, 7.138, 20.387], [4.724, 1.711, 20.882], [9.219, 3.203, 15.904], [7.316, 1.999, 20.405], [0.604, 5.335, 24.447], [4.765, 5.414, 20.78], [8.294, 5.334, 24.498], [4.486, 5.33, 22.97], [3.474, 5.191, 19.124], [5.856, 1.834, 24.442], [4.78, 8.874, 20.631], [10.024, 5.454, 20.828], [8.704, 5.441, 19.176], [7.559, 0.076, 18.723], [8.625, 0.081, 22.689], [0.65, 0.08, 22.499], [5.9, 0.08, 22.489], [8.729, 8.907, 19.192], [9.736, 5.334, 22.974], [3.892, 2.094, 14.706], [7.412, 9.546, 14.057], [2.578, 1.184, 13.605], [6.195, 9.809, 16.119], [5.243, 0.545, 14.08], [8.59, 8.903, 17.088], [0.639, 7.686, 12.19], [7.306, 8.96, 20.669], [5.919, 5.654, 17.093], [1.778, 9.66, 15.03], [0.582, 2.825, 16.216], [5.091, 0.476, 18.673], [6.499, 10.591, 14.761], [0.122, 6.636, 16.607], [7.907, 8.293, 15.558], [9.517, 7.401, 15.157], [8.798, 5.615, 16.854], [0.755, 4.895, 16.483], [4.191, 5.19, 17.084], [5.04, 7.04, 18.685], [7.505, 2.399, 17.767], [1.978, 8.596, 16.128], [6.529, 7.139, 15.967], [7.661, 7.194, 18.947], [0.299, 1.927, 17.754], [10.086, 10.444, 19.042], [0.789, 8.57, 17.116], [6.354, 1.101, 17.223]]}, "run_times": ["melt and quench of 2 cells with the learned potential PET-MAD, 64 runs (172 atoms): 3,131 to 8,071 s each on 4 vCPUs (AMD EPYC).", "r²SCAN relaxation, 128 runs (172 atoms): 114 to 1,486 s each on 16 vCPUs (AMD EPYC, Intel Xeon).", "HSE06 single point, 4 runs (172 atoms): 612 to 1,026 s each on 16 vCPUs (AMD EPYC, Intel Xeon)."]}